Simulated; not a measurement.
{"formula": "HgGaAlSe4", "space_group": "I-4", "property": "effective masses", "method": {"name": "r²SCAN+rVV10 without spin–orbit coupling or phonons, as the bare bands' conductivity masses, averaged over each edge's carriers at 300 K", "program": "The DFT code and BoltzTraP2 26.3.1", "known_error": "In our tests against HSE06 with spin–orbit coupling, r²SCAN's mean masses were 8% off for the electrons of 12 semiconductors and 13% off for the holes of nine, which were mostly too light."}, "notes": ["A carrier's mass is the harmonic mean over directions.", "The distance to the next band is the least at one k-point, among the states within 0.1 eV of the edge.", "Spin–orbit coupling on its heavy atoms can change the masses markedly.", "Spin–orbit coupling splits a degenerate valence top, and can make the holes' density-of-states mass lighter.", "The remaining notes are on the crystal's structure and ground state.", "The gap in r²SCAN+rVV10 is typically 20 to 30% too narrow, by our tests.", "With spin–orbit coupling a gap in r²SCAN+rVV10 is usually too narrow, so it needn't be nearer the real one than the gap without."], "values": {"electron_mass_mₑ": 0.17, "electron_masses_by_direction_mₑ": {"in the ab plane": 0.14, "along c": 0.28}, "electron_density_of_states_mass_mₑ": 0.17, "effective_density_of_conduction_states_at_300_K_per_cm3": 1.8e+18, "conduction_bottom_at": "Γ", "distance_to_the_next_conduction_band_eV": 1.98, "hole_mass_mₑ": 0.75, "hole_masses_by_direction_mₑ": {"in the ab plane": 0.74, "along c": 0.79}, "hole_density_of_states_mass_mₑ": 1.5, "effective_density_of_valence_states_at_300_K_per_cm3": 4.4e+19, "valence_top_at": "Γ", "distance_to_the_next_valence_band_eV": 0.0}, "structure": {"cell": {"a": 5.765, "c": 10.738}, "sites": [["Hg", "2a", 0, 0, 0], ["Ga", "2b", 0, 0, 0.5], ["Al", "2c", 0, 0.5, 0.25], ["Se", "8g", 0.2248, 0.2373, 0.6404]], "relaxed_in": "r²SCAN+rVV10", "starting_structure": "a calculated one, made by putting other elements into a structure from the Materials Project or the Crystallography Open Database and relaxing it with the learned potential PET-OMat"}, "ground_state": {"method": "r²SCAN+rVV10", "program": "dft", "energy_above_hull_meV_per_atom": 1, "magnetic_order": "none"}, "notes_on_the_results": {"notes": ["Two bands meet at the valence top, to within 5 meV."]}, "run_times": {"this_property": ["r²SCAN+rVV10 single point with band energies (7 atoms, 4×4×4 k-mesh, bands at 48 k-points): 24 s on 4 vCPUs (Intel Xeon).", "r²SCAN+rVV10 single point with band energies, 5 runs (7 atoms, 4×4×4 k-mesh): from 6 s (bands at 284 k-points) to 24 s (bands at 262 k-points) on 16 vCPUs, summing to 72 s.", "BoltzTraP2, band interpolation and Boltzmann transport (7 atoms, 4 bands, 732 irreducible k-points): 25 s on 4 vCPUs (AMD EPYC).", "Together these used 22 vCPU-minutes."]}}